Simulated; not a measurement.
{"formula": "NiAu2Sb6", "space_group": "P-31m", "property": "plasma frequency and Fermi velocity", "method": {"name": "r²SCAN+rVV10", "program": "The DFT code and BoltzTraP2 26.3.1", "known_error": "In our tests on 28 metals, its plasma frequencies missed the measured ones by 13% in the median and were mostly too high, most of all in the magnets Fe and FeSn, at 1.7 and 2.6 times the measured."}, "notes": ["BoltzTraP2 interpolated the bands from 850 irreducible k-points. The sums over the Fermi surface are at 300 K, without spin–orbit coupling. The plasma frequency is Drude's, unscreened. All electrons are taken to have one mean free path λ, which isn't calculated. Correlations that make electrons heavier are left out."], "values": {"plasma_frequency_eV": 4.65, "rms_fermi_velocity_1e5_m_per_s": 7.31, "resistivity_times_mean_free_path_1e-16_ohm_m2": 17.6, "lowest_plasma_frequency_eV": 4.34, "highest_plasma_frequency_eV": 4.79, "resistivity_times_mean_free_path_along_best_axis_1e-16_ohm_m2": 16.5, "resistivity_times_mean_free_path_along_worst_axis_1e-16_ohm_m2": 20.3}, "structure": {"cell": {"a": 6.828, "c": 5.441}, "sites": [["Ni", "1a", 0, 0, 0], ["Au", "2d", "1/3", "2/3", 0.5], ["Sb", "6k", 0.3468, 0, 0.1983]], "relaxed_in": "r²SCAN+rVV10", "starting_structure": "a calculated one from the Alexandria database"}, "ground_state": {"method": "r²SCAN+rVV10", "program": "dft", "energy_above_hull_meV_per_atom": 80, "magnetic_order": "none"}, "notes_on_the_results": {"notes": ["The plasma frequency is 4.79 eV in the ab plane and 4.34 along c, with a root mean square of 4.65. On their own k-mesh, these sums have 0.38 states per eV and atom at the Fermi level.", "The resistivity times λ is 16.5 × 10⁻¹⁶ Ω m² in the ab plane and 20.3 along c, with a harmonic mean of 17.6."]}, "run_times": {"this_property": ["r²SCAN+rVV10 single point with band energies, 7 runs (9 atoms, 252 k-points): from 5 s (bands at 56 k-points) to 23 s (bands at 850 k-points) on 16 vCPUs (AMD EPYC), summing to 99 s.", "BoltzTraP2, band interpolation and Boltzmann transport, 4 runs (9 atoms, 6 bands): from 6 s (138 irreducible k-points) to 10 s (850 irreducible k-points) on 4 vCPUs (AMD EPYC), summing to 29 s.", "Together these used 28 vCPU-minutes."]}}